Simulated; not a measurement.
{"formula": "Na2UW2O10", "space_group": "P-1", "property": "Seebeck coefficient against doping and temperature", "of": {"carriers": "holes"}, "method": {"name": "Boltzmann equation at a constant relaxation time, on HSE06's bands with spin–orbit coupling, as our own script fitted them to its levels and r²SCAN's", "program": "The DFT code and BoltzTraP2 26.3.1", "known_error": "In our only tests with gaps over 1 eV in r²SCAN, on three oxides and TiCoSb, whose gaps reach 2.2 eV, it fell short of all 14 measured coefficients, typically by a third. Our checks add no k-points between the lines that a note describes, so a value can occasionally be off by several times what they show, above all where many bands cross near an edge, as in a supercell."}, "notes": ["Each mass is that of one parabolic band with as many holes and the same conductivity or Seebeck coefficient.", "The values without an axis are for grains of all orientations side by side. In so low a symmetry the axes are the conductivity's principal ones, which are found anew at each doping and temperature.", "While one sign of carrier conducts, the coefficient depends on how the relaxation time changes with energy, and not on its length. The second set of values has scattering in proportion to the density of states, which in doped crystals missed measurements by more, nearly always falling short, and sometimes had the wrong sign.", "The highest power factor is sought among the dopings of 10¹⁷ to 10²¹ per cm³ that give the coefficient the carriers' own sign, and leave the Fermi level within 0.5 eV of the gap.", "Doping only moves the Fermi level in the static crystal's bands, which is crude at 10²¹ per cm³. Phonon drag and polarons are left out, and whether the crystal can be so doped or so heated isn't calculated.", "The remaining notes are on the crystal's structure and ground state.", "Where empty 5f levels set the gap, that in r²SCAN can be far narrower than a hybrid functional's, and we haven't tested it against measurement.", "With spin–orbit coupling a gap in r²SCAN is usually too narrow, so it needn't be nearer the real one than the gap without."], "caution": "Some of these results are doubtful; see the notes after them.", "values": {"net_doping_per_cm3": [1e+18, 1e+19, 1e+20, 1e+21], "seebeck_coefficient_microvolt_per_K": {"300 K": [675, 477, 281, 93], "600 K": [734, 535, 337, 139], "900 K": [770, 572, 374, 176]}, "seebeck_coefficient_with_scattering_by_density_of_states_microvolt_per_K": {"300 K": [626, 428, 234, 62], "600 K": [700, 502, 304, 110], "900 K": [741, 542, 344, 146]}, "seebeck_coefficient_by_axis_microvolt_per_K": {"best conducting": {"300 K": [683, 484, 287, 90], "600 K": [745, 546, 348, 152], "900 K": [782, 584, 385, 188]}, "second": {"300 K": [682, 484, 288, 102], "600 K": [725, 526, 327, 121], "900 K": [753, 555, 356, 154]}, "third": {"300 K": [647, 449, 253, 80], "600 K": [728, 530, 333, 145], "900 K": [778, 579, 381, 189]}}, "conductivity_over_relaxation_time_1e18_per_ohm_m_s": {"300 K": [0.0047, 0.047, 0.46, 3.7], "600 K": [0.0031, 0.03, 0.3, 2.5], "900 K": [0.0021, 0.021, 0.21, 1.8]}, "conductivity_over_relaxation_time_by_axis_1e18_per_ohm_m_s": {"best conducting": {"300 K": [0.0058, 0.058, 0.57, 4.8], "600 K": [0.0039, 0.039, 0.38, 3.3], "900 K": [0.0028, 0.028, 0.28, 2.5]}, "second": {"300 K": [0.0055, 0.055, 0.54, 4.5], "600 K": [0.0037, 0.037, 0.36, 2.9], "900 K": [0.0024, 0.023, 0.23, 1.9]}, "third": {"300 K": [0.0029, 0.029, 0.27, 1.7], "600 K": [0.0016, 0.016, 0.16, 1.2], "900 K": [0.0011, 0.011, 0.11, 0.95]}}, "fermi_level_below_the_valence_band_top_eV": {"300 K": [-0.14, -0.08, -0.02, 0.06], "600 K": [-0.35, -0.23, -0.11, 0.03], "900 K": [-0.57, -0.39, -0.21, -0.02]}, "conductivity_mass_in_electron_masses": {"300 K": [5.9, 6.0, 6.1, 7.7], "600 K": [9.2, 9.2, 9.4, 11], "900 K": [13, 13, 14, 16]}, "seebeck_mass_in_electron_masses": {"300 K": [4.1, 4.1, 4.0, 3.3], "600 K": [3.2, 3.2, 3.2, 2.7], "900 K": [2.8, 2.8, 2.8, 2.6]}, "highest_power_factor_over_relaxation_time_1e10_W_per_m_K2_s": {"300 K": 4.8, "600 K": 5.4, "900 K": 5.6}, "doping_at_that_power_factor_per_cm3": {"300 K": 4e+20, "600 K": 5e+20, "900 K": 8e+20}, "seebeck_coefficient_at_that_power_factor_microvolt_per_K": {"300 K": 176, "600 K": 195, "900 K": 196}, "gap_of_these_bands_eV": 3.83}, "structure": {"cell": {"a": 6.654, "b": 7.554, "c": 8.495, "alpha": 89.95, "beta": 86.31, "gamma": 73.35}, "sites": [["Na", "2i", 0.0888, 0.1058, 0.2991], ["Na", "2i", 0.1029, 0.5944, 0.3038], ["U", "2i", 0.4944, 0.2506, 0.52], ["W", "2i", 0.3322, 0.0449, 0.8639], ["W", "2i", 0.3348, 0.5427, 0.8629], ["O", "2i", 0.0716, 0.1237, 0.8169], ["O", "2i", 0.0762, 0.593, 0.811], ["O", "2i", 0.2094, 0.322, 0.4994], ["O", "2i", 0.2187, 0.8222, 0.467], ["O", "2i", 0.3241, 0.0686, 0.0746], ["O", "2i", 0.3249, 0.5186, 0.0732], ["O", "2i", 0.3437, 0.7904, 0.8597], ["O", "2i", 0.4028, 0.2746, 0.8152], ["O", "2i", 0.4845, 0.9848, 0.6505], ["O", "2i", 0.4895, 0.5219, 0.6504]], "relaxed_in": "r²SCAN", "starting_structure": "a measured one from the Crystallography Open Database"}, "ground_state": {"method": "r²SCAN", "program": "dft", "energy_above_hull_meV_per_atom": 0, "magnetic_order": "none"}, "notes_on_the_results": {"notes": ["Those differ slightly, which adds to the error of any difference between the runs, and can by itself fail a check.", "The holes are so heavy that they may hop rather than move in bands, which the calculation assumes.", "The bands are r²SCAN's, corrected by a fit to HSE06's own levels at 37 k-points. Near the edges the fit misses a point that is left out of it by about 7 meV, on average.", "The bands have a gap of 3.83 eV, against a gap of 2.07 eV in r²SCAN with spin–orbit coupling. HSE06 places f bands only roughly, so these results would be unreliable if the narrow f bands of U lay near a band edge, which this calculation doesn't tell.", "Within 0.3 eV of their top, the valence bands have maxima at the zone-boundary point k = (0, 0, 0.5) (one valley), at the zone-boundary point k = (0, 0.5, −0.5) (one valley, 0.16 eV lower) and at the zone-boundary point k = (0, 0, 0.5) (one valley, 0.29 eV lower). Here k is in the reciprocal axes of the conventional cell. Valleys with a barrier of under 15 meV between them count as one. Where two bands cross, the interpolation can make the crossing look like a valley.", "The sums count the calculated bands' states within 1.2 eV of the band edges, with BoltzTraP2's limit on the Fermi function's argument (fd._FD_XMAX) set to 60. For the second set, our script finds the mean squared velocity at each energy in bins of 0.005 meV, on up to eight randomly shifted k-meshes.", "BoltzTraP2 interpolated the bands from 242 k-points that symmetry leaves distinct, and misses further points near the edges by about 1 meV. The crystal's lattice planes lie up to 8.5 Å apart, so each k-point near a band edge was put on a line of 16 across the zone, at right angles to those planes. As a check, the sums were repeated with lines of half as many, and with a Fourier series that is smoother from one line to the next, each time with other random shifts. That changes the given tables of Seebeck coefficients and conductivities by 2% or less, with a coefficient's size taken as at least 86 μV/K and at most 500."]}, "run_times": {"this_property": ["r²SCAN+SOC single point with band energies, 4 runs (30 atoms, 24 k-points): from 15 s (bands at 8 k-points) to 2.1 min (bands at 61 k-points) on 16 vCPUs, summing to 3.7 min.", "Gaussian-process model of a hybrid's correction to the bands, 3 runs: 1 to 3 s each on 4 vCPUs (AMD EPYC), summing to 6 s.", "HSE06+SOC single point with band energies, 5 runs (30 atoms, 12 k-points, bands at 6 k-points, light settings): 7.9 to 13 min each on 32 vCPUs (Intel Xeon), summing to 51 min.", "r²SCAN+SOC single point with band energies, 3 runs (30 atoms, 24 k-points): from 9.5 min (bands at 62 k-points) to 14 min (bands at 63 k-points) on 16 vCPUs (Intel Xeon), summing to 38 min.", "BoltzTraP2, band interpolation and Boltzmann transport, 3 runs (30 atoms, 24 bands): from 23 s (122 irreducible k-points) to 34 s (242 irreducible k-points) on 4 vCPUs (AMD EPYC), summing to 89 s.", "BoltzTraP2, band interpolation and search for valleys (30 atoms, 24 bands, 61 irreducible k-points): 4 s on 4 vCPUs (AMD EPYC).", "Together these used 38 vCPU-hours."]}}